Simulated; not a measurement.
{"formula": "TaV3C2", "space_group": "Imma", "property": "electric field gradients and quadrupole couplings", "method": {"name": "r²SCAN", "program": "dft", "known_error": "In our tests on 74 crystals, 83 quadrupole couplings of various elements lay typically 10% from the measured ones, and within 25% four times in five, though small ones can be far off."}, "notes": ["The gradients are for atoms at rest. Vzz is the tensor's principal value of largest size. A coupling is the size of eQVzz/h, for the isotope's tabulated quadrupole moment Q (Stone, IAEA, INDC(NDS)-0833, 2021). A site's number counts its element's sites in the structure's order.", "Spin–orbit coupling is left out, which can move the gradients at and beside Ta. In our tests it moved some heavy elements' by next to nothing, and Bi's in Bi₂Se₃ by over half."], "caution": "Some of these results are doubtful; see the notes after them.", "structure": {"cell": {"a": 6.057, "b": 6.674, "c": 7.007}, "sites": [["Ta", "4e", 0, 0.25, 0.038], ["V", "4e", 0, 0.25, 0.4488], ["V", "8g", 0.25, 0.5492, 0.25], ["C", "4c", 0.25, 0.25, 0.25], ["C", "4e", 0, 0.25, 0.732]], "relaxed_in": "r²SCAN", "starting_structure": "a calculated one from the Alexandria database"}, "values": {"sites": {"Ta": {"Vzz_1e21_V_per_m2": 31.1, "asymmetry": 0.95, "isotope": "181Ta", "quadrupole_coupling_size_MHz": 2386, "highest_NQR_line_MHz": 462}, "V1": {"Vzz_1e21_V_per_m2": 7.41, "asymmetry": 0.85, "Vzz_axis": "along b", "isotope": "51V", "quadrupole_coupling_size_MHz": 9.32, "highest_NQR_line_MHz": 1.84}, "V2": {"Vzz_1e21_V_per_m2": 7.33, "asymmetry": 0.88, "Vzz_axis": "at 90° to its shortest bond (to C)", "isotope": "51V", "quadrupole_coupling_size_MHz": 9.22, "highest_NQR_line_MHz": 1.81}, "C1": {"Vzz_1e21_V_per_m2": 0.45, "asymmetry": 0.11}, "C2": {"Vzz_1e21_V_per_m2": 0.35, "asymmetry": 0.04}}}, "ground_state": {"method": "r²SCAN", "program": "dft", "energy_above_hull_meV_per_atom": 106, "magnetic_order": "none"}, "notes_on_the_results": {"notes": ["By Löwdin's projections, V1's d orbitals hold 3.85 electrons, and dxy + dx²−y² − (dxz + dyz)/2 − dz² is +0.05, with z along the axis of Vzz; V2's d orbitals hold 3.88 electrons, and dxy + dx²−y² − (dxz + dyz)/2 − dz² is +0.05, with z along the axis of Vzz. These counts move charge from anions to cations, so they compare only between sites with like neighbours, and to about 0.03 electron. A positive imbalance makes Vzz more positive, but uneven p orbitals, which aren't counted, often outweigh it.", "At Ta, C1 and C2, a coarser mesh of k-points may change the gradient by up to a quarter, or by 0.04 × 10²¹ V/m² where it is small.", "Where the asymmetry is near 1, Vzz's sign and axis say little."]}, "run_times": {"this_property": ["r²SCAN single point with electric field gradients, 2 runs (12 atoms): 13 s (9×9×9 k-mesh) and 16 s (11×11×11 k-mesh) on 16 vCPUs (AMD EPYC).", "r²SCAN single point (12 atoms, 9×9×9 k-mesh): 14 s on 16 vCPUs (AMD EPYC).", "Together these used 11 vCPU-minutes."]}}